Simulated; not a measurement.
{"formula": "C2H10CdCl4N2", "space_group": "P2_1/c", "property": "surface energy and band edges", "of": {"face": "(1 0 0)", "termination": "half a plane of Cd, with Cl at 0.34 Å beneath it as cut"}, "method": {"name": "r²SCAN+rVV10 on a slab, with HSE06 for the band edges that are marked so", "program": "dft", "known_error": "In our tests on ten faces, ionisation energies were on average 0.4 eV off in HSE06 and 0.8 in r²SCAN, and up to 1.1 and 1.7 too low (MgO), and seven faces' affinities 0.3 and 0.4 eV off on average, and up to 0.9 and 1.2; the surface energy is untested."}, "notes": ["The band edges are the crystal's own, and leave out the face's states in the gap.", "Layers, chains or molecules can stay where the learned potential left them, with forces under the limit, so the outer atoms' moves are unsure.", "The cut leaves half of one plane on each side, and a face that ends in a whole plane can have very different values.", "The cut breaks 11.3 Cd–Cl (2.58 to 2.64 Å) bonds per nm², for the two new faces together.", "The slab is bare and stoichiometric. A learned potential (PET-OMat) chose its cut and starting positions, from which r²SCAN+rVV10 relaxed it, with its middle held. A reconstruction may have been missed.", "The remaining notes are on the crystal's structure and ground state.", "The gap in r²SCAN+rVV10 is typically 20 to 30% too narrow, by our tests."], "caution": "Some of these results are doubtful; see the notes after them.", "structure": {"cell": {"a": 8.602, "b": 7.313, "c": 7.235, "beta": 92.7}, "sites": [["N", "4e", 0.2823, 0.0192, 0.4725], ["H", "4e", 0.1923, 0.55, 0.0321], ["H", "4e", 0.2698, 0.4933, 0.8302], ["H", "4e", 0.2714, 0.1575, 0.5016], ["H", "4e", 0.4392, 0.6979, 0.0125], ["H", "4e", 0.4401, 0.535, 0.1944], ["Cd", "2a", 0, 0, 0], ["C", "4e", 0.4349, 0.5521, 0.0443], ["Cl", "4e", 0.0397, 0.7029, 0.2041], ["Cl", "4e", 0.2967, 0.0498, 0.0296]], "relaxed_in": "r²SCAN+rVV10", "starting_structure": "a measured one from the Crystallography Open Database", "slab": {"atoms": 114, "thickness_A": 25.8, "surface_cell": {"a": 7.23, "b": 7.31, "gamma": 90.0}}}, "values": {"surface_energy_J_per_m2": 0.59, "ionisation_energy_eV": 7.57, "electron_affinity_eV": 3.6, "ionisation_energy_hse06_eV": 8.11, "electron_affinity_hse06_eV": 3.36, "gap_at_face_eV": 3.86, "filled_surface_states_above_valence_top_eV": 0.12, "tensile_surface_stress_averaged_over_directions_N_per_m": 0.2, "outer_atoms_move_out_from_slab_middle_A": {"Cd": -0.24}}, "ground_state": {"method": "r²SCAN+rVV10", "program": "dft", "energy_above_hull_meV_per_atom": 59, "magnetic_order": "none"}, "notes_on_the_results": {"notes": ["Relaxing moves Cl atoms by up to 1.7 Å, so the values are of a face that has rearranged, and may no longer end as it was cut.", "Another cut of this face gives 0.4 J/m², as the mean of its two sides."]}, "run_times": {"this_property": ["The learned potential PET-OMat, first guess at the structure, which DFT may not use (38 atoms): 13 s on 4 vCPUs (AMD EPYC).", "The learned potential PET-OMat, screening and relaxations of candidate slabs, 4 runs: from 3.4 min (at most 128 atoms, 1 face) to 18 min (at most 128 atoms, 12 faces) on 16 vCPUs (AMD EPYC), summing to 34 min.", "r²SCAN+rVV10 relaxation in a fixed cell, 9 runs (cell with vacuum): from 24 s (76 atoms, 6 k-points, 5 steps) to 49 s (114 atoms, 6 k-points, 7 steps) on 16 vCPUs (AMD EPYC), summing to 5.8 min.", "r²SCAN+rVV10 single point, 17 runs: from 6 s (38 atoms, 36 k-points) to 33 s (114 atoms, 9 k-points, cell with vacuum) on 16 vCPUs, summing to 5.0 min.", "r²SCAN+rVV10 single point with band energies, 5 runs: from 6 s (38 atoms, 3×3×3 k-mesh, bands at 1 k-point) to 52 s (114 atoms, 9 k-points, bands at 20 k-points, cell with vacuum) on 16 vCPUs (AMD EPYC), summing to 3.1 min.", "r²SCAN+rVV10 single point with band energies (38 atoms, 12 k-points, bands at 1 k-point): 18 s on 4 vCPUs (Intel Xeon).", "HSE06 single point with band energies (38 atoms, 12 k-points, bands at 2 k-points): 17 s on 16 vCPUs (AMD EPYC).", "HSE06 single point, 4 runs (76 atoms, 4 k-points, cell with vacuum): 45 to 74 s each on 16 vCPUs (AMD EPYC), summing to 3.6 min.", "Together these used 14 vCPU-hours.", "These runs were for 5 cuts of its faces together."]}}